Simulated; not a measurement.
{"formula": "CaFe4(PO4)4", "space_group": "P-1", "property": "Bader charges", "method": {"name": "r²SCAN+U (U = 2.5 eV on Fe), with Bader's analysis of the density", "program": "our DFT code", "known_error": "In our tests on over 100 crystals, our DFT code's and VASP's mean charges of an element differed by 0.01 e in the median, and by about 0.3 e at most, in perchlorates, where our DFT code's match a calculation with all the electrons."}, "notes": ["Sites are numbered by element in the order of the structure's list, and are given only where an element's atoms differ by 0.05 e or more.", "A Bader charge is not an oxidation state: in a salt it's usually smaller, and in an alloy it also counts how the atoms share the space.", "Our own script averages the atoms' charges, and gives any maximum of the density on a bond between two like atoms of a non-metal or metalloid to those atoms.", "The remaining notes are on the crystal's structure and ground state.", "In our tests on oxides, the gap in r²SCAN with a U missed measured ones by 0.5 eV on average, and was about as often too wide as too narrow.", "r²SCAN+U can choose the wrong magnetic order, or give one to a crystal that really has none."], "structure": {"cell": {"a": 5.398, "b": 7.743, "c": 8.493, "alpha": 81.75, "beta": 88.9, "gamma": 74.87}, "sites": [["Ca", "1a", 0, 0, 0], ["Fe", "2i", 0.1346, 0.2783, 0.4708], ["Fe", "2i", 0.4293, 0.3232, 0.9602], ["P", "2i", 0.1369, 0.6473, 0.201], ["P", "2i", 0.295, 0.8596, 0.6846], ["O", "2i", 0.0643, 0.5711, 0.3702], ["O", "2i", 0.0835, 0.757, 0.6845], ["O", "2i", 0.1101, 0.275, 0.9029], ["O", "2i", 0.1873, 0.0559, 0.6081], ["O", "2i", 0.2677, 0.8012, 0.198], ["O", "2i", 0.3292, 0.5018, 0.1247], ["O", "2i", 0.3574, 0.8613, 0.8602], ["O", "2i", 0.4753, 0.2392, 0.4044]], "relaxed_in": "r²SCAN+U (U = 2.5 eV on Fe)", "starting_structure": "a calculated one from the Materials Project"}, "values": {"mean_charges_e": {"Ca": 1.65, "Fe": 1.76, "P": 3.89, "O": -1.52}, "charges_of_unlike_sites_e": {"Fe1": 2.0, "Fe2": 1.52, "O1": -1.51, "O2": -1.47, "O3": -1.55, "O4": -1.48, "O5": -1.54, "O6": -1.55, "O7": -1.55, "O8": -1.48}, "mean_basin_volumes_Å3": {"Ca": 12.5, "Fe": 10.6, "P": 2.8, "O": 16.7}}, "ground_state": {"method": "r²SCAN+U", "program": "our DFT code", "energy_above_hull_meV_per_atom": 71, "magnetic_order": "antiferromagnetic"}, "notes_on_the_results": {"notes": ["The remaining notes are on the crystal's structure and ground state.", "The crystal's relaxation began in space group P1 with 25 atoms in the primitive cell, and ended within 0.03 Å of the higher symmetry of space group P-1."]}, "run_times": {"this_property": ["Our DFT code, r²SCAN+U single point with Bader charges (50 atoms, 56 k-points, spin-polarised): 4.4 min on 16 vCPUs (Intel Xeon)."]}}